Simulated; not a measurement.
{"pair": "Sr–Ir", "atomic_numbers": [38, 77], "series": ["Short-range repulsion between Sr and another atom", "Short-range repulsion between Ir and another atom"], "about": "The energy of two neutral atoms as they're pushed together, over that of the separate atoms in the same method. It sets how an ion scatters and slows in plasma etching, sputtering and implantation. Each value is that of the lowest electronic state found with the nuclei at rest. A real collision can be too fast to stay in that state, and can eject electrons, and in a solid the neighbours change the last few eV.", "method": "All-electron calculations in PySCF, spin-unrestricted, with scalar relativity (spin-free X2C), Gaussian nuclei, density fitting and no spin–orbit coupling. The basis is Dyall's uncontracted all-electron triple-zeta one, to which we added even-tempered diffuse functions, and d and f functions in its gaps. It has no counterpoise correction. Of the functionals, r²SCAN is the main one, and only ωB97M-V has a term for dispersion.", "search": "At each distance r²SCAN searched the spins and the numbers of filled σ, π, δ and φ orbitals, in the like double-zeta basis, with real orbitals and the symmetry C2v. It moved one electron at a time, tried the neighbouring distances' configurations and orbitals, and tried opposite spins on the two atoms. The other methods ranked up to twelve of its configurations within 2 eV of its lowest, in that basis. Its own lowest few and each of theirs were then run in the triple-zeta basis, where each method gives its lowest. They all start from r²SCAN's orbitals, so they can miss a state that it puts higher or lacks, as where Hartree–Fock would part the two spins further, or slide into another of the same symmetry. No solution's stability was tested, so one may be a saddle point, and too high. For each free atom, up to eight within 2 eV were run in every method. A d-block atom was also run from every high-spin filling of its s and d orbitals, and of their hybrids. Under about 100 eV, Hartree–Fock then made a like search of its own for the pair, and gives the lower of its two results. MP2 and CCSD(T) weren't run on that search's states.", "formulas": "ZBL, Kr–C and Molière aren't calculations of this pair. They're the general screened Coulomb formulas that simulators of sputtering and implantation use, with the last two on Firsov's screening length, as in SDTrimSP's manual (Mutzke et al., report IPP 2019-02).", "numerical_checks": "A sample of 89 pairs was searched again, about twice as widely. Atoms with open d shells are the hardest to search, and there is one such atom in 39 of those pairs, and two in 14. Of the sample's 1845 distances, the second search was over 0.05 eV lower at 5 (at worst by 0.08 eV, for Mg–La at 2.2 Å, or 4% of its energy of 2.11 eV), and the first at 4 (at worst by 0.12 eV, for Br–Zr at 2 Å, or 7.1% of its energy of -1.67 eV). At 24 test geometries of 12 pairs, a much finer grid, exact integrals on the same density, and dropping fewer nearly dependent functions each moved r²SCAN's repulsion by at most 0.004 eV, and at most 0.7%.", "lab_check": "This sort of pair hasn't been checked against measurements, which we have only for pairs of noble gases. Pairs of noble gases missed our check against 26 curves of 14 pairs, which were fitted to the scattering of fast beams between 1954 and 1974, and mostly come from one review (Leonas, Sov. Phys. Usp. 15, 266 (1973)). At the middles of those curves, from 0.4 to 78 eV, r²SCAN's closest approach is off by a mean 5.4% (the mark was 5%, the signed mean is +3.7% and the worst 13%), CCSD(T)'s by 5.4% and the ZBL formula's by 9.7%. In its changes between pairs, of a mean 0.61 Å, r²SCAN is off by 21% (the mark was a third), with the right sign in 219 of the 222 over 0.1 Å.", "doubts": ["All the methods lack spin–orbit coupling, which is strong in Ir. In rough tests of six pairs with W, Pt, Pb or Bi (smeared r²SCAN without spin, in the double-zeta basis), it raised the repulsion by 8 to 48% at 2 to 5 eV, and moved it by up to 5% near 35 eV, and by at most 0.6% over 200 eV. So the last few eV are probably too low, and the free atom's spin needn't be the real one's."], "free_atoms_in_r²SCAN": {"Sr": {"spin": 0, "highest_filled_level_eV": -3.58}, "Ir": {"spin": 3, "highest_filled_level_eV": -5.71}}, "energies_eV": [{"distance_Å": 0.35, "r²SCAN": 9906.5, "LDA": 9884.3, "PBE0": 9901.2, "ωB97M-V": 9906.7, "Hartree–Fock": 9916.8, "ZBL": 10812.4, "Kr–C": 9712.3, "Molière": 11107.8}, {"distance_Å": 0.4, "r²SCAN": 6818.1, "LDA": 6799.2, "PBE0": 6814.1, "ωB97M-V": 6818.7, "Hartree–Fock": 6829.3, "ZBL": 7434.1, "Kr–C": 6613.1, "Molière": 7912.1}, {"distance_Å": 0.45, "r²SCAN": 4795.3, "LDA": 4779.1, "PBE0": 4792.1, "ωB97M-V": 4795.8, "Hartree–Fock": 4805.5, "ZBL": 5256.5, "Kr–C": 4625.5, "Molière": 5754.1}, {"distance_Å": 0.5, "r²SCAN": 3396.9, "LDA": 3383.8, "PBE0": 3394.2, "ωB97M-V": 3397.1, "Hartree–Fock": 3403.4, "ZBL": 3801.9, "Kr–C": 3307.9, "Molière": 4249.1}, {"distance_Å": 0.6, "r²SCAN": 1803.7, "LDA": 1794.6, "PBE0": 1802.4, "ωB97M-V": 1804.2, "Hartree–Fock": 1808.5, "ZBL": 2096.4, "Kr–C": 1783.6, "Molière": 2393.6}, {"distance_Å": 0.7, "r²SCAN": 1037.8, "LDA": 1030.7, "PBE0": 1037.2, "ωB97M-V": 1038.6, "Hartree–Fock": 1043.5, "ZBL": 1218.6, "Kr–C": 1014.2, "Molière": 1389.9}, {"distance_Å": 0.8, "r²SCAN": 622.1, "LDA": 616.3, "PBE0": 621.8, "ωB97M-V": 623.2, "Hartree–Fock": 628.5, "ZBL": 736.8, "Kr–C": 599.0, "Molière": 824.5}, {"distance_Å": 0.9, "r²SCAN": 376.8, "LDA": 372.1, "PBE0": 376.8, "ωB97M-V": 378.0, "Hartree–Fock": 383.0, "ZBL": 459.6, "Kr–C": 363.7, "Molière": 496.9}, {"distance_Å": 1.0, "r²SCAN": 229.8, "LDA": 226.0, "PBE0": 229.8, "ωB97M-V": 230.9, "Hartree–Fock": 235.4, "ZBL": 294.3, "Kr–C": 225.3, "Molière": 303.3}, {"distance_Å": 1.1, "r²SCAN": 141.2, "LDA": 138.1, "PBE0": 141.3, "ωB97M-V": 142.3, "Hartree–Fock": 146.5, "ZBL": 192.9, "Kr–C": 141.7, "Molière": 187.0}, {"distance_Å": 1.2, "r²SCAN": 86.97, "LDA": 84.34, "PBE0": 87.17, "ωB97M-V": 88.08, "Hartree–Fock": 92.06, "ZBL": 129.0, "Kr–C": 90.1, "Molière": 116.2}, {"distance_Å": 1.3, "r²SCAN": 53.09, "LDA": 50.75, "PBE0": 53.33, "ωB97M-V": 54.21, "Hartree–Fock": 58.1, "ZBL": 87.96, "Kr–C": 57.83, "Molière": 72.75}, {"distance_Å": 1.4, "r²SCAN": 31.64, "LDA": 29.52, "PBE0": 31.92, "ωB97M-V": 32.78, "Hartree–Fock": 36.61, "ZBL": 60.99, "Kr–C": 37.39, "Molière": 45.81}, {"distance_Å": 1.5, "r²SCAN": 18.04, "LDA": 16.08, "PBE0": 18.36, "ωB97M-V": 19.19, "Hartree–Fock": 22.99, "ZBL": 42.95, "Kr–C": 24.31, "Molière": 28.99}, {"distance_Å": 1.6, "r²SCAN": 9.504, "LDA": 7.673, "PBE0": 9.865, "ωB97M-V": 10.67, "Hartree–Fock": 14.45, "ZBL": 30.66, "Kr–C": 15.89, "Molière": 18.43}, {"distance_Å": 1.8, "r²SCAN": 1.119, "LDA": -0.527, "PBE0": 1.562, "ωB97M-V": 2.316, "Hartree–Fock": 6.107, "ZBL": 16.2, "Kr–C": 6.87, "Molière": 7.534}, {"distance_Å": 2.0, "r²SCAN": -1.593, "LDA": -3.11, "PBE0": -1.1, "ωB97M-V": -0.381, "Hartree–Fock": 3.146, "ZBL": 8.9, "Kr–C": 3.009, "Molière": 3.118}, {"distance_Å": 2.2, "r²SCAN": -2.751, "LDA": -3.964, "PBE0": -2.208, "ωB97M-V": -1.51, "Hartree–Fock": 1.535, "ZBL": 5.035, "Kr–C": 1.331, "Molière": 1.304}], "closest_approach": {"about": "The turning point of a head-on collision with that energy in the centre-of-mass frame, by interpolating each method's energies.", "values": [{"energy_eV": 1, "distance_Å": {"r²SCAN": 1.806, "LDA": 1.741, "PBE0": 1.829, "ωB97M-V": 1.874, "ZBL": 2.807, "Kr–C": 2.271, "Molière": 2.261}, "formulas'_errors_in_%_of_r²SCAN's_distance": {"ZBL": 55.5, "Kr–C": 25.8, "Molière": 25.2}, "of_the_methods_but_Hartree–Fock": {"spread_in_%_of_r²SCAN's_distance": 7.4, "against_ZBL": "all stop the atoms closer together"}}, {"energy_eV": 3, "distance_Å": {"r²SCAN": 1.731, "LDA": 1.687, "PBE0": 1.744, "ωB97M-V": 1.771, "Hartree–Fock": 2.014, "ZBL": 2.389, "Kr–C": 2.001, "Molière": 2.009}, "formulas'_errors_in_%_of_r²SCAN's_distance": {"ZBL": 38.0, "Kr–C": 15.6, "Molière": 16.0}, "of_the_methods_but_Hartree–Fock": {"spread_in_%_of_r²SCAN's_distance": 4.9, "against_ZBL": "all stop the atoms closer together"}}, {"energy_eV": 10, "distance_Å": {"r²SCAN": 1.593, "LDA": 1.567, "PBE0": 1.598, "ωB97M-V": 1.61, "Hartree–Fock": 1.681, "ZBL": 1.96, "Kr–C": 1.71, "Molière": 1.736}, "formulas'_errors_in_%_of_r²SCAN's_distance": {"ZBL": 23.1, "Kr–C": 7.4, "Molière": 9.0}, "of_the_methods_but_Hartree–Fock": {"spread_in_%_of_r²SCAN's_distance": 2.7, "against_ZBL": "all stop the atoms closer together"}}, {"energy_eV": 30, "distance_Å": {"r²SCAN": 1.41, "LDA": 1.397, "PBE0": 1.412, "ωB97M-V": 1.417, "Hartree–Fock": 1.443, "ZBL": 1.607, "Kr–C": 1.451, "Molière": 1.493}, "formulas'_errors_in_%_of_r²SCAN's_distance": {"ZBL": 14.0, "Kr–C": 2.9, "Molière": 5.9}, "of_the_methods_but_Hartree–Fock": {"spread_in_%_of_r²SCAN's_distance": 1.4, "against_ZBL": "all stop the atoms closer together"}}, {"energy_eV": 100, "distance_Å": {"r²SCAN": 1.171, "LDA": 1.166, "PBE0": 1.172, "ωB97M-V": 1.174, "Hartree–Fock": 1.182, "ZBL": 1.266, "Kr–C": 1.177, "Molière": 1.232}, "formulas'_errors_in_%_of_r²SCAN's_distance": {"ZBL": 8.1, "Kr–C": 0.5, "Molière": 5.2}, "of_the_methods_but_Hartree–Fock": {"spread_in_%_of_r²SCAN's_distance": 0.7, "against_ZBL": "all stop the atoms closer together"}}, {"energy_eV": 300, "distance_Å": {"r²SCAN": 0.946, "LDA": 0.943, "PBE0": 0.946, "ωB97M-V": 0.947, "Hartree–Fock": 0.95, "ZBL": 0.996, "Kr–C": 0.94, "Molière": 1.002}, "formulas'_errors_in_%_of_r²SCAN's_distance": {"ZBL": 5.3, "Kr–C": -0.7, "Molière": 6.0}, "of_the_methods_but_Hartree–Fock": {"spread_in_%_of_r²SCAN's_distance": 0.4, "against_ZBL": "all stop the atoms closer together"}}, {"energy_eV": 1000, "distance_Å": {"r²SCAN": 0.707, "LDA": 0.706, "PBE0": 0.707, "ωB97M-V": 0.707, "Hartree–Fock": 0.708, "ZBL": 0.738, "Kr–C": 0.703, "Molière": 0.763}, "formulas'_errors_in_%_of_r²SCAN's_distance": {"ZBL": 4.4, "Kr–C": -0.6, "Molière": 7.9}, "of_the_methods_but_Hartree–Fock": {"spread_in_%_of_r²SCAN's_distance": 0.2, "against_ZBL": "all stop the atoms closer together"}}, {"energy_eV": 3000, "distance_Å": {"r²SCAN": 0.519, "LDA": 0.518, "PBE0": 0.519, "ωB97M-V": 0.519, "Hartree–Fock": 0.519, "ZBL": 0.539, "Kr–C": 0.515, "Molière": 0.56}, "formulas'_errors_in_%_of_r²SCAN's_distance": {"ZBL": 3.8, "Kr–C": -0.7, "Molière": 8.0}, "of_the_methods_but_Hartree–Fock": {"spread_in_%_of_r²SCAN's_distance": 0.1, "against_ZBL": "all stop the atoms closer together"}}]}, "momentum_transfer_cross_section": {"about": "The classical scattering integral of 1 − cos θ over the impact area, at that energy in the centre-of-mass frame, by our own quadrature. A calculated curve counts only where it's positive, so the pair's attraction is left out. The nuclear stopping is the energy that the moving atom loses to one at rest, integrated over the impact area, and so is that area times half its loss in a head-on collision. It's for the elements' mean masses, and leaves out electronic stopping.", "values": [{"energy_eV": 100, "area_Å²": {"r²SCAN": 4.88, "LDA": 4.83, "PBE0": 4.88, "ωB97M-V": 4.9, "ZBL": 5.8, "Kr–C": 4.93, "Molière": 5.34}, "formulas'_errors_in_%_of_r²SCAN's_area": {"ZBL": 18.7, "Kr–C": 1.1, "Molière": 9.3}, "nuclear_stopping": {"Sr on Ir": {"energy_in_the_laboratory_eV": 146, "eV_Å²": {"r²SCAN": 306.0, "ZBL": 363.0}}, "Ir on Sr": {"energy_in_the_laboratory_eV": 319, "eV_Å²": {"r²SCAN": 671.0, "ZBL": 796.0}}}}, {"energy_eV": 300, "area_Å²": {"r²SCAN": 3.27, "LDA": 3.25, "PBE0": 3.27, "ωB97M-V": 3.27, "ZBL": 3.65, "Kr–C": 3.23, "Molière": 3.62}, "formulas'_errors_in_%_of_r²SCAN's_area": {"ZBL": 11.6, "Kr–C": -1.2, "Molière": 10.7}, "nuclear_stopping": {"Sr on Ir": {"energy_in_the_laboratory_eV": 437, "eV_Å²": {"r²SCAN": 614.0, "ZBL": 686.0}}, "Ir on Sr": {"energy_in_the_laboratory_eV": 958, "eV_Å²": {"r²SCAN": 1350.0, "ZBL": 1500.0}}}}, {"energy_eV": 1000, "area_Å²": {"r²SCAN": 1.91, "LDA": 1.9, "PBE0": 1.91, "ωB97M-V": 1.91, "ZBL": 2.07, "Kr–C": 1.87, "Molière": 2.18}, "formulas'_errors_in_%_of_r²SCAN's_area": {"ZBL": 8.4, "Kr–C": -2.1, "Molière": 14.2}, "nuclear_stopping": {"Sr on Ir": {"energy_in_the_laboratory_eV": 1456, "eV_Å²": {"r²SCAN": 1200.0, "ZBL": 1300.0}}, "Ir on Sr": {"energy_in_the_laboratory_eV": 3194, "eV_Å²": {"r²SCAN": 2620.0, "ZBL": 2840.0}}}}, {"energy_eV": 3000, "area_Å²": {"r²SCAN": 1.05, "LDA": 1.05, "PBE0": 1.05, "ωB97M-V": 1.05, "ZBL": 1.14, "Kr–C": 1.04, "Molière": 1.24}, "formulas'_errors_in_%_of_r²SCAN's_area": {"ZBL": 8.4, "Kr–C": -1.1, "Molière": 17.4}, "nuclear_stopping": {"Sr on Ir": {"energy_in_the_laboratory_eV": 4368, "eV_Å²": {"r²SCAN": 1980.0, "ZBL": 2150.0}}, "Ir on Sr": {"energy_in_the_laboratory_eV": 9581, "eV_Å²": {"r²SCAN": 4340.0, "ZBL": 4710.0}}}}]}, "electronic_states": {"about": "In r²SCAN. The screening is the energy as a share of the bare nuclei's repulsion. The spin is the excess of electrons with one spin over those with the other, or 2S. Where S² is well over S(S + 1), the determinant mixes several spin states, and its spin needn't be the true ground state's. Other methods' spins are given where their lowest configuration's differs. A dipole is positive if the second atom's end is. The next configuration's energy is over the lowest's, and is given only where one that was run lies within 1 eV. It has to differ in its numbers of σ, π, δ or φ electrons, or of doubly filled orbitals.", "values": [{"distance_Å": 0.35, "screening": 0.0823, "electrons": "40 σ, 48 π, 22 δ, 5 φ", "spin": 3, "S²": 3.77, "highest_filled_level_eV": -4.51, "dipole_D": -2.23, "next_configuration_eV": 0.17, "starts_tried": 24}, {"distance_Å": 0.4, "screening": 0.0647, "electrons": "41 σ, 48 π, 22 δ, 4 φ", "spin": 3, "S²": 3.77, "highest_filled_level_eV": -3.52, "dipole_D": -2.96, "next_configuration_eV": 0.95, "starts_tried": 21}, {"distance_Å": 0.45, "screening": 0.0512, "electrons": "42 σ, 48 π, 21 δ, 4 φ", "spin": 1, "S²": 0.76, "highest_filled_level_eV": -1.9, "dipole_D": -2.21, "next_configuration_eV": 0.59, "starts_tried": 20}, {"distance_Å": 0.5, "screening": 0.0403, "electrons": "42 σ, 49 π, 20 δ, 4 φ", "spin": 1, "S²": 0.76, "highest_filled_level_eV": -2.0, "dipole_D": -0.49, "next_configuration_eV": 0.26, "starts_tried": 14}, {"distance_Å": 0.6, "screening": 0.0257, "electrons": "43 σ, 48 π, 20 δ, 4 φ", "spin": 1, "S²": 0.75, "highest_filled_level_eV": -2.44, "dipole_D": -1.45, "next_configuration_eV": 0.6, "starts_tried": 10}, {"distance_Å": 0.7, "screening": 0.0172, "electrons": "43 σ, 48 π, 20 δ, 4 φ", "spin": 1, "S²": 0.75, "highest_filled_level_eV": -2.24, "dipole_D": -3.48, "next_configuration_eV": 0.85, "starts_tried": 8}, {"distance_Å": 0.8, "screening": 0.0118, "electrons": "43 σ, 48 π, 20 δ, 4 φ", "spin": 1, "S²": 0.75, "highest_filled_level_eV": -2.37, "dipole_D": -3.18, "starts_tried": 6}, {"distance_Å": 0.9, "screening": 0.00805, "electrons": "43 σ, 48 π, 20 δ, 4 φ", "spin": 1, "S²": 0.75, "highest_filled_level_eV": -2.65, "dipole_D": -2.59, "starts_tried": 6}, {"distance_Å": 1.0, "screening": 0.00545, "electrons": "43 σ, 48 π, 20 δ, 4 φ", "spin": 1, "S²": 0.75, "highest_filled_level_eV": -2.81, "dipole_D": -2.84, "starts_tried": 6}, {"distance_Å": 1.1, "screening": 0.00369, "electrons": "43 σ, 48 π, 20 δ, 4 φ", "spin": 1, "S²": 0.75, "highest_filled_level_eV": -2.91, "dipole_D": -3.23, "starts_tried": 6}, {"distance_Å": 1.2, "screening": 0.00248, "electrons": "43 σ, 48 π, 20 δ, 4 φ", "spin": 1, "S²": 0.75, "highest_filled_level_eV": -2.97, "dipole_D": -3.65, "starts_tried": 6}, {"distance_Å": 1.3, "screening": 0.00164, "electrons": "43 σ, 48 π, 20 δ, 4 φ", "spin": 1, "S²": 0.75, "highest_filled_level_eV": -3.02, "dipole_D": -4.1, "starts_tried": 6}, {"distance_Å": 1.4, "screening": 0.00105, "electrons": "43 σ, 48 π, 20 δ, 4 φ", "spin": 1, "S²": 0.76, "highest_filled_level_eV": -3.07, "dipole_D": -4.55, "starts_tried": 6}, {"distance_Å": 1.5, "screening": 0.000642, "electrons": "43 σ, 48 π, 20 δ, 4 φ", "spin": 1, "S²": 0.76, "highest_filled_level_eV": -3.16, "dipole_D": -4.96, "starts_tried": 6}, {"distance_Å": 1.6, "screening": 0.000361, "electrons": "43 σ, 48 π, 20 δ, 4 φ", "spin": 1, "S²": 0.76, "highest_filled_level_eV": -3.3, "dipole_D": -5.31, "starts_tried": 8}, {"distance_Å": 1.8, "screening": 4.78e-05, "electrons": "43 σ, 48 π, 20 δ, 4 φ", "spin": 1, "S²": 0.76, "highest_filled_level_eV": -3.67, "dipole_D": -5.92, "starts_tried": 14}, {"distance_Å": 2.0, "screening": -7.56e-05, "electrons": "43 σ, 48 π, 20 δ, 4 φ", "spin": 1, "S²": 0.76, "highest_filled_level_eV": -3.48, "dipole_D": -6.63, "next_configuration_eV": 0.39, "starts_tried": 17}, {"distance_Å": 2.2, "screening": -0.000144, "electrons": "44 σ, 48 π, 19 δ, 4 φ", "spin": 1, "S²": 0.77, "highest_filled_level_eV": -3.81, "dipole_D": -6.59, "starts_tried": 15}]}, "convergence_with_the_basis": [{"distance_Å": 0.5, "r²SCAN_eV": {"double_zeta": 3421.8, "triple_zeta": 3396.9, "quadruple_zeta": 3392.9}, "triple_over_quadruple_in_%": 0.1}, {"distance_Å": 0.9, "r²SCAN_eV": {"double_zeta": 380.1, "triple_zeta": 376.8, "quadruple_zeta": 374.7}, "triple_over_quadruple_in_%": 0.6}, {"distance_Å": 1.4, "r²SCAN_eV": {"double_zeta": 32.48, "triple_zeta": 31.64, "quadruple_zeta": 31.37}, "triple_over_quadruple_in_%": 0.9}, {"distance_Å": 1.8, "r²SCAN_eV": {"double_zeta": 1.3, "triple_zeta": 1.119, "quadruple_zeta": 1.03}, "triple_over_quadruple_in_%": 8.7}], "against_VASP": {"about": "How close VASP's PAW files can come. These are other runs than those above: r²SCAN without spin and with Fermi smearing of 0.3 eV, for the pair and its atoms, so that both codes treat spin and occupations alike. The values are free energies. VASP had its PBE-made files, a cubic box of 11 Å and the stated cutoff. Its error is against PySCF with all electrons, and includes those of its frozen cores, its overlapping spheres, its cutoff and its box, and that of PySCF's basis. The box's reached 3.5% in tests with Cs, at 3 eV. VASP's error is given as a percentage only where the all-electron repulsion is over 3 eV. A null is a run that didn't converge or finish, as VASP's may not where its spheres overlap far.", "values": [{"distance_Å": 1.1, "all_electrons_eV": 140.5, "VASP_eV": {"Sr_sv and Ir at 400 eV": 99.59, "Sr_sv_GW and Ir_sv_GW at 900 eV": 154.2}, "error_in_%": {"Sr_sv and Ir at 400 eV": -29.1, "Sr_sv_GW and Ir_sv_GW at 900 eV": 9.7}}, {"distance_Å": 1.2, "all_electrons_eV": 86.35, "VASP_eV": {"Sr_sv and Ir at 400 eV": 66.5, "Sr_sv_GW and Ir_sv_GW at 900 eV": 97.51}, "error_in_%": {"Sr_sv and Ir at 400 eV": -23.0, "Sr_sv_GW and Ir_sv_GW at 900 eV": 12.9}}, {"distance_Å": 1.3, "all_electrons_eV": 52.49, "VASP_eV": {"Sr_sv and Ir at 400 eV": 45.44, "Sr_sv_GW and Ir_sv_GW at 900 eV": 59.33}, "error_in_%": {"Sr_sv and Ir at 400 eV": -13.4, "Sr_sv_GW and Ir_sv_GW at 900 eV": 13.0}}, {"distance_Å": 1.4, "all_electrons_eV": 31.06, "VASP_eV": {"Sr_sv and Ir at 400 eV": 30.22, "Sr_sv_GW and Ir_sv_GW at 900 eV": 34.43}, "error_in_%": {"Sr_sv and Ir at 400 eV": -2.7, "Sr_sv_GW and Ir_sv_GW at 900 eV": 10.8}}, {"distance_Å": 1.5, "all_electrons_eV": 17.47, "VASP_eV": {"Sr_sv and Ir at 400 eV": 18.73, "Sr_sv_GW and Ir_sv_GW at 900 eV": 18.81}, "error_in_%": {"Sr_sv and Ir at 400 eV": 7.2, "Sr_sv_GW and Ir_sv_GW at 900 eV": 7.7}}, {"distance_Å": 1.6, "all_electrons_eV": 8.932, "VASP_eV": {"Sr_sv and Ir at 400 eV": 10.51, "Sr_sv_GW and Ir_sv_GW at 900 eV": 9.353}, "error_in_%": {"Sr_sv and Ir at 400 eV": 17.6, "Sr_sv_GW and Ir_sv_GW at 900 eV": 4.7}}, {"distance_Å": 1.8, "all_electrons_eV": 0.521, "VASP_eV": {"Sr_sv and Ir at 400 eV": 1.456, "Sr_sv_GW and Ir_sv_GW at 900 eV": 0.531}}, {"distance_Å": 2.0, "all_electrons_eV": -2.415, "VASP_eV": {"Sr_sv and Ir at 400 eV": -2.011, "Sr_sv_GW and Ir_sv_GW at 900 eV": -2.424}}, {"distance_Å": 2.2, "all_electrons_eV": -3.485, "VASP_eV": {"Sr_sv and Ir at 400 eV": -3.336, "Sr_sv_GW and Ir_sv_GW at 900 eV": -3.494}}, {"distance_Å": 2.4, "all_electrons_eV": -3.797, "VASP_eV": {"Sr_sv and Ir at 400 eV": -3.754, "Sr_sv_GW and Ir_sv_GW at 900 eV": -3.809}}]}, "notes_on_the_results": {"doubts": ["It has no MP2 or CCSD(T), since these atoms' levels have no common gap under which to freeze their cores and leave few enough electrons."]}, "run_times": ["a free atom's levels in PySCF, in r²SCAN and then Hartree–Fock, to choose its frozen core, 2 runs (1 atoms): 3 to 10 s each on 16 vCPUs (AMD EPYC).", "all-electron runs of a free atom in PySCF: a search of its configurations in r²SCAN, and then LDA, PBE0, ωB97M-V, Hartree–Fock, 2 runs (1 atoms): 34 to 307 s each on 16 vCPUs (AMD EPYC).", "all-electron runs of the pair at each distance in PySCF: a search of its configurations in r²SCAN, and then LDA, PBE0, ωB97M-V, Hartree–Fock (2 atoms): 7,397 s on 32 vCPUs (AMD EPYC).", "a search of the pair's configurations, in all-electron Hartree–Fock in PySCF (2 atoms): 4,978 s on 32 vCPUs (Intel Xeon).", "all-electron runs of a free atom in PySCF, from each high-spin filling of its s and d orbitals: r²SCAN, LDA, PBE0, ωB97M-V, Hartree–Fock (1 atoms): 792 s on 16 vCPUs (Intel Xeon).", "all-electron r²SCAN single points without spin in PySCF, of the pair and its atoms (2 atoms): 364 s on 16 vCPUs (AMD EPYC)."]}